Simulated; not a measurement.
{"formula": "Ni5InAl4", "space_group": "P4/mmm", "property": "optical response and colour of a metal", "method": {"name": "r²SCAN", "program": "dft", "known_error": "In our tests on 21 metals, its reflectance near 633 nm missed the measured one by 4 percentage points in the median, but by 19 to 28 in copper, TiN and AuAl₂, and in an earlier test by 38 in VN."}, "notes": ["The spectrum is that of independent particles, without local fields or spin–orbit coupling. The free electrons' damping isn't calculated, but taken as 0.1 eV. The transitions between bands are smeared by 0.1 eV, and their lifetimes, which would smooth peaks and dips, are left out.", "A reflectance is a flat surface's at normal incidence, and the colour is that of its mirror reflection in daylight. They and ε are means over polarisations. The film is free-standing and has that mean ε, and the sunlight is AM1.5G. The sphere is far smaller than the wavelength, and a value for a range is a mean over photon energy. The dip is the lowest clear local minimum from 390 to 750 nm, and its place is only rough.", "The lowest plasmon is taken as the first energy at which ε₁ rises through zero with an ε₂ under 2, or under 5 if that zero is sharp. The strongest peak of energy loss can lie far higher. Over 8 eV ε₁ often grazes zero, so the plasmon can be many eV wide, and another zero could have counted. Its energy hasn't been tested against measurement."], "structure": {"cell": {"a": 2.898, "c": 14.777}, "sites": [["Ni", "1a", 0, 0, 0], ["Ni", "2g", 0, 0, 0.1908], ["Ni", "2g", 0, 0, 0.3781], ["In", "1d", 0.5, 0.5, 0.5], ["Al", "2h", 0.5, 0.5, 0.0954], ["Al", "2h", 0.5, 0.5, 0.2869]], "relaxed_in": "r²SCAN", "starting_structure": "a calculated one from the Alexandria database"}, "values": {"unscreened_plasma_energy_of_free_electrons_eV": 6.63, "least_unscreened_plasma_energy_over_polarisations_eV": 5.88, "polarisation_of_plasmon_and_onset": "across c", "lowest_plasmon_eV": 17.18, "interband_onset_eV": null, "reflectance_percent": {"450 nm": 50, "550 nm": 42, "633 nm": 33, "650 nm": 34}, "permittivity_at_633_nm": {"ε1": 2.6, "ε2": 7.8}, "dip_in_reflectance": {"wavelength_nm": 630, "reflectance_percent": 33}, "interband_ε2": {"0.5 eV": 16, "0.75 eV": 9.2, "1 eV": 5.6, "1.25 eV": 5.0, "1.5 eV": 5.0, "2 eV": 7.7, "3 eV": 9.5, "5 eV": 9.0}, "colour_CIELAB": {"L*": 70, "a*": -6, "b*": -9, "C*": 10}, "sunlight_absorbed_by_an_opaque_piece_percent": 39, "daylight_through_a_10_nm_film_percent": 35, "width_of_hyperbolic_range_eV": 0.0, "absorption_of_a_small_sphere_in_water_um2_per_um3": {"400 to 700 nm": 19, "700 to 1350 nm": 10}, "mean_interband_ε2_from_800_to_2500_nm": 7.7}, "ground_state": {"method": "r²SCAN", "program": "dft", "energy_above_hull_meV_per_atom": 28, "magnetic_order": "none"}, "notes_on_the_results": {"notes": ["The free electrons' plasma energy is 6.63 eV (7.0 across c and 5.9 along c). The plasmon is given for light polarised across c, where the crystal conducts best. That polarisation's ε₁ first rises through zero at 1.85 eV, but with an ε₂ of 6.5 that is too damped to count as a plasmon. The lowest zero that is sharp, or has little loss, is the plasmon at 17.18 eV.", "Up to 8 eV, the mean ε₂ of the transitions between bands has local peaks of 15 at 2.5 eV, 14 at 4.4 eV and 11 at 5.6 eV. For light polarised across c, the ε₂ of the transitions between bands is already over 1 at 0.3 eV, the lowest energy that is looked at, so no onset is given. A clear window, in which it stays under 1 just above the plasmon, is looked for only where the plasmon lies under 5 eV.", "At 633 nm, depending on the polarisation, it reflects 31% across c and 36% along c, a contrast of 4 points by the unrounded values.", "Between 0.5 and 5 eV, a small sphere of it in water absorbs with its most prominent peak at 1.71 eV, where its cross-section for each volume is 26 μm² per μm³ and ε is −3.2 + 6.2i for the polarisation that absorbs most. By 5 eV that cross-section has risen further, to 40. The sphere's plasmon needs ε₁ near −3.5 and a small ε₂.", "From 3.06 eV to 3.21 eV, ε₁ is negative for one polarisation and positive for another, and that is the widest of several such stretches. But to count as hyperbolic it has to be larger in size than ε₂ in both, and no such range is 0.05 eV wide. Within that stretch it comes nearest at 3.17 eV, where ε is 0.74 + 9.3i across c and −0.62 + 7.5i along c."]}, "run_times": {"this_property": ["r²SCAN single point with independent-particle optics (10 atoms, 484 k-points, 242-point k-mesh for the optics, 125 bands, k·p interpolation between the k-points): 1.7 min on 4 vCPUs (AMD EPYC)."]}}